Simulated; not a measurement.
{"formula": "VNi4Pd3", "space_group": "I4/mmm", "property": "optical response and colour of a metal", "method": {"name": "r²SCAN", "program": "dft", "known_error": "In our tests on 21 metals, its reflectance near 633 nm missed the measured one by 4 percentage points in the median, but by 19 to 28 in copper, TiN and AuAl₂, and in an earlier test by 38 in VN."}, "notes": ["The spectrum is that of independent particles, without local fields or spin–orbit coupling. The free electrons' damping isn't calculated, but taken as 0.1 eV. The transitions between bands are smeared by 0.1 eV, and their lifetimes, which would smooth peaks and dips, are left out.", "A reflectance is a flat surface's at normal incidence, and the colour is that of its mirror reflection in daylight. They and ε are means over polarisations. The film is free-standing and has that mean ε, and the sunlight is AM1.5G. The sphere is far smaller than the wavelength, and a value for a range is a mean over photon energy.", "These are the figures of the magnetic order that is given, and can change much with that order. The plasma energy and colour can be far off if the moments are false.", "The lowest plasmon is taken as the first energy at which ε₁ rises through zero with an ε₂ under 2, or under 5 if that zero is sharp."], "caution": "The crystal's structure or ground state is in some doubt; see the notes after the results.", "structure": {"cell": {"a": 3.752, "c": 14.116}, "sites": [["V", "2a", 0, 0, 0], ["Ni", "8g", 0, 0.5, 0.1196], ["Pd", "2b", 0, 0, 0.5], ["Pd", "4e", 0, 0, 0.2516]], "relaxed_in": "r²SCAN", "starting_structure": "a calculated one from the Alexandria database"}, "values": {"unscreened_plasma_energy_of_free_electrons_eV": 3.6, "least_unscreened_plasma_energy_over_polarisations_eV": 3.17, "polarisation_of_plasmon_and_onset": "across c", "lowest_plasmon_eV": null, "interband_onset_eV": null, "reflectance_percent": {"450 nm": 70, "550 nm": 72, "633 nm": 72, "650 nm": 72}, "permittivity_at_633_nm": {"ε1": -18, "ε2": 30}, "interband_ε2": {"0.5 eV": 132, "0.75 eV": 109, "1 eV": 82, "1.25 eV": 61, "1.5 eV": 46, "2 eV": 29, "3 eV": 12, "5 eV": 5.7}, "plasmonic_quality_−ε1/ε2_at_633_nm": 0.6, "colour_CIELAB": {"L*": 88, "a*": 0, "b*": 1, "C*": 1}, "sunlight_absorbed_by_an_opaque_piece_percent": 27, "daylight_through_a_10_nm_film_percent": 14, "width_of_hyperbolic_range_eV": 0.0, "absorption_of_a_small_sphere_in_water_um2_per_um3": {"400 to 700 nm": 11, "700 to 1350 nm": 2.5}, "mean_interband_ε2_from_800_to_2500_nm": 83}, "ground_state": {"method": "r²SCAN", "program": "dft", "energy_above_hull_meV_per_atom": 86, "magnetic_order": "ferrimagnetic"}, "notes_on_the_results": {"notes": ["The free electrons' plasma energy is 3.60 eV (3.8 across c and 3.2 along c). The plasmon is given for light polarised across c, where the crystal conducts best. That polarisation's ε₁ first rises through zero at 8.59 eV, but with an ε₂ of 2.2 that is too damped to count as a plasmon. With such a loss a zero counts only if its width is under a fifth of its energy, and this one's width is 8.49 eV. That polarisation has no plasmon up to 24 eV.", "For light polarised across c, the ε₂ of the transitions between bands is already over 1 at 0.3 eV, the lowest energy that is looked at, so no onset is given.", "At 633 nm, depending on the polarisation, it reflects 71% across c and 75% along c, a contrast of 4 points.", "The absorption of a small sphere of it in water has no strong, clear peak between 0.5 and 5 eV, but rises to 92 μm² per μm³ by 5 eV. The sphere's plasmon needs ε₁ near −3.5 and a small ε₂.", "From 0.3 eV, the lowest energy that is looked at, to 0.92 eV, ε₁ is negative for one polarisation and positive for another. But to count as hyperbolic it has to be larger in size than ε₂ in both, and no such range is 0.05 eV wide. Within that stretch it comes nearest at 0.35 eV, where ε is −35 + 203i across c and 27 + 154i along c.", "The remaining notes are on the crystal's structure and ground state.", "DFT often gives a metal weak moments that the real one lacks, so this one's may not be real."]}, "run_times": {"this_property": ["r²SCAN single point with independent-particle optics (8 atoms, 1,125 k-points, 144 bands, k·p interpolation between the k-points, spin-polarised): 6.3 min on 4 vCPUs (Intel Xeon)."]}}